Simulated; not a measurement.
{"formula": "CaPdF6", "space_group": "R-3m", "property": "elastic stiffness", "method": {"name": "r²SCAN, from the stresses under strains of about 1% with the atoms relaxed, at 0 K", "program": "dft", "known_error": "In our tests of r²SCAN on semiconductors and insulators without moments, the bulk modulus was typically 6% from the measured one (167 crystals), and the shear modulus 4%, mostly too high (57)."}, "notes": ["The constants are the independent ones, in Voigt's notation, with x along a and y in the plane of a and b.", "The remaining notes are on the crystal's structure and ground state.", "In our tests on compounds of Rh, Ir, Pd, Pt or Au with oxygen or a halogen, the gap in r²SCAN was typically 30 to 50% narrower than HSE06's, which may itself be too wide."], "caution": "The crystal's structure or ground state is in some doubt; see the notes after the results.", "values": {"bulk_modulus_GPa": null, "shear_modulus_GPa": null, "young_modulus_GPa": null, "poisson_ratio": null, "elastically_stable": false, "elastic_constants_GPa": {"C11": 42.3, "C12": 96.2, "C13": 57.2, "C33": 175, "C44": 21.2, "C14": 22.9}, "density_g_per_cm3": 4.43}, "measured": ["Measured on CaPdF6 (LiSbF6 type, R-3): density 3.81 g/cm³ (X-ray).", "Measured on CaPdF6 (LiSbF6 type, R-3): density 3.8 g/cm³ (direct density measurement)."], "structure": {"cell": {"a": 7.059, "c": 6.781}, "sites": [["Ca", "3a", 0, 0, 0], ["Pd", "3b", 0, 0, 0.5], ["F", "18h", 0.1202, 0.8798, 0.6795]], "relaxed_in": "r²SCAN", "starting_structure": "a calculated one from the Alexandria database"}, "ground_state": {"method": "r²SCAN", "program": "dft", "energy_above_hull_meV_per_atom": 48, "magnetic_order": "none"}, "notes_on_the_results": {"notes": ["The crystal is mechanically unstable, and has no moduli: a strain in the proportions ε₅ = −0.4, ε₆ = 1 lowers its energy.", "The remaining notes are on the crystal's structure and ground state.", "The crystal lies 48 meV per atom above another structure of this formula, a measured one (COD 1537399) in space group R-3."]}, "run_times": {"this_property": ["r²SCAN relaxation in a fixed cell for the elastic constants, 5 runs (8 atoms, 176 k-points): from 15 s (1 step) to 31 s (4 steps) on 4 vCPUs (Intel Xeon), summing to 2.3 min."]}}